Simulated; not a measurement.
{"formula": "Ag2MnF6", "space_group": "P-3", "property": "phonon spectrum", "method": {"name": "harmonic phonons by finite displacements in r²SCAN+U", "program": "The DFT code for the forces and phonopy 4.13 for the interpolation, with our own scripts for the force constants and sums", "known_error": "In our tests of r²SCAN on magnetic insulators, mostly with a U, the highest optical frequency at Γ, without any longitudinal shift, was typically 1% from the measured one and at worst 35% (17 crystals), and the entropy, which lacks the spins' part, up to 22% too low (4)."}, "notes": ["The force constants are from frozen waves at 8 distinct wavevectors, on a superlattice that is at least 9 Å across. One further wave was calculated apart, and the interpolation doesn't use it.", "Its magnetic state has less symmetry than its space group, as has any distortion that comes with it, which can split modes, and where it makes two kinds of one named point, the softer is listed.", "The LO–TO splitting is from Born charges and ε∞ found by perturbation theory with PBEsol+U, on the crystal as relaxed in PBEsol+U, with a U of 3.9 eV on Mn, so the longitudinal modes and the highest frequency are less sure than the rest.", "The optical frequencies at Γ are without the shift of the longitudinal modes.", "The sums over the modes are given whether or not the crystal survives to each temperature, and leave out anharmonicity, thermal expansion and the spins' part.", "An instability between the calculated wavevectors could be missed, as could a weak one to a uniform strain.", "The Debye temperature is that of a Debye spectrum with the same mean frequency, and can lie far from the usual one, which rests on the sound waves.", "Wavevectors q are in the reciprocal axes of the conventional cell.", "The remaining notes are on the crystal's structure and ground state.", "In our tests on five chlorides and bromides, the gap in r²SCAN with a U was up to 1.5 eV too narrow. We have tested no fluoride, whose gap may be several eV too narrow.", "r²SCAN+U can choose the wrong magnetic order, or give one to a crystal that really has none."], "caution": "Some of these results are doubtful; see the notes after them.", "structure": {"cell": {"a": 5.402, "c": 4.648}, "sites": [["Ag", "2d", "1/3", "2/3", 0.3966], ["Mn", "1a", 0, 0, 0], ["F", "6g", 0.0691, 0.306, 0.7771]], "relaxed_in": "r²SCAN+U (U = 1.7 eV on Mn)", "starting_structure": "a calculated one, made by putting other elements into a structure from the Materials Project or the Crystallography Open Database and relaxing it with the learned potential PET-OMat"}, "values": {"has_imaginary_modes": null, "highest_frequency_cm-1": 648, "optical_frequencies_at_gamma_cm-1": [45, 56, 57, 108, 121, 121, 124, 125, 156, 226, 227, 261, 285, 290, 291, 294, 321, 321, 470, 470, 535, 568, 568, 573], "highest_longitudinal_frequency_at_gamma_cm-1": 618, "frequencies_at_zone_boundary_cm-1": {"M": [12, 46, 59, 64, 65, 80, 88, 104, 117, 131, 141, 154, 225, 228, 252, 278, 288, 291, 302, 323, 332, 467, 475, 530, 556, 581, 634], "L": [33, 45, 47, 61, 69, 79, 106, 109, 123, 135, 147, 170, 201, 207, 241, 252, 292, 305, 309, 330, 338, 475, 490, 526, 567, 582, 597], "A": [58, 62, 62, 63, 64, 89, 104, 105, 108, 109, 138, 172, 199, 199, 253, 266, 298, 299, 311, 334, 334, 466, 467, 532, 566, 566, 648]}, "dispersion_cm-1": {"(ζ, 0, 0)": {"ζ = 0": [0, 0, 0, 45, 56, 57, 108, 121, 121, 125, 138, 156, 226, 228, 261, 285, 290, 291, 294, 321, 323, 470, 470, 535, 568, 573, 602], "ζ = 1/4*": [8, 36, 40, 56, 63, 71, 98, 111, 118, 129, 133, 159, 225, 227, 257, 281, 286, 295, 297, 322, 327, 468, 472, 531, 565, 575, 620], "ζ = 1/2": [12, 46, 59, 64, 65, 80, 88, 104, 117, 131, 141, 154, 225, 228, 252, 278, 288, 291, 302, 323, 332, 467, 475, 530, 556, 581, 634]}, "(ζ, ζ, 0)": {"ζ = 0": [0, 0, 0, 45, 56, 57, 108, 121, 121, 124, 139, 156, 226, 228, 261, 285, 290, 291, 294, 321, 322, 470, 470, 535, 568, 573, 602], "ζ = 1/3*": [52, 53, 54, 59, 71, 72, 92, 103, 104, 137, 138, 157, 225, 226, 251, 278, 291, 293, 294, 329, 329, 469, 470, 530, 555, 613, 613], "ζ = 1/2": [12, 46, 59, 64, 65, 80, 88, 104, 117, 131, 141, 154, 225, 228, 252, 278, 288, 291, 302, 323, 332, 467, 475, 530, 556, 581, 634]}, "(0, 0, ζ)": {"ζ = 0": [0, 0, 0, 45, 56, 57, 121, 121, 124, 125, 126, 156, 226, 227, 264, 285, 290, 291, 294, 321, 321, 470, 470, 535, 568, 568, 618], "ζ = 1/4*": [28, 30, 44, 66, 66, 70, 111, 111, 119, 120, 131, 165, 212, 213, 259, 272, 294, 295, 306, 327, 328, 468, 468, 533, 567, 567, 634], "ζ = 1/2": [58, 62, 62, 63, 64, 89, 104, 105, 108, 109, 138, 172, 199, 199, 253, 266, 298, 299, 311, 334, 334, 466, 467, 532, 566, 566, 648]}}, "density_of_states": {"bin_width_cm-1": 40, "percent_of_modes": [4, 18, 11, 10, 2, 7, 7, 11, 7, 0, 0, 6, 1, 4, 8, 3, 0]}, "mean_frequency_cm-1": 253, "mean_frequency_by_element_cm-1": {"Ag": 80, "Mn": 371, "F": 291}, "debye_temperature_of_the_mean_frequency_K": 485, "widest_gap_cm-1": 123, "branch_groups": [{"branches": 11, "range_cm-1": [0, 147], "kinetic_energy_percent": {"Ag": 51, "F": 40}}, {"branches": 1, "range_cm-1": [153, 172], "kinetic_energy_percent": {"F": 73, "Ag": 25}}, {"branches": 2, "range_cm-1": [199, 228], "kinetic_energy_percent": {"F": 97}}, {"branches": 5, "range_cm-1": [238, 311], "kinetic_energy_percent": {"F": 94}}, {"branches": 2, "range_cm-1": [321, 339], "kinetic_energy_percent": {"F": 79, "Mn": 20}}, {"branches": 2, "range_cm-1": [462, 490], "kinetic_energy_percent": {"F": 99}}, {"branches": 1, "range_cm-1": [522, 535], "kinetic_energy_percent": {"F": 99}}, {"branches": 3, "range_cm-1": [554, 648], "kinetic_energy_percent": {"F": 55, "Mn": 45}}], "zero_point_energy_meV_per_atom": 47.0, "vibrational_free_energy_meV_per_atom": {"50 K": 46, "100 K": 42, "200 K": 24, "298 K": -2, "600 K": -123, "1000 K": -341}, "vibrational_entropy_J_per_K_mol_atoms": {"50 K": 4.7, "100 K": 11.3, "200 K": 21.9, "298 K": 29.9, "600 K": 45.8, "1000 K": 58.2}, "isochoric_heat_capacity_J_per_K_mol_atoms": {"50 K": 6.8, "100 K": 12.3, "200 K": 18.5, "298 K": 21.3, "600 K": 23.9, "1000 K": 24.5}, "isochoric_specific_heat_at_298_K_J_per_g_K": 0.498, "mean_on_site_force_constant_N_per_m": {"Ag": 53, "Mn": 594, "F": 124}, "rms_displacement_along_one_axis_at_298_K_Å": null, "rms_displacement_along_one_axis_at_0_K_Å": null, "rms_displacement_by_axis_at_298_K_Å": null}, "ground_state": {"method": "r²SCAN+U", "program": "dft", "energy_above_hull_meV_per_atom": 0, "magnetic_order": "ferromagnetic", "kind_of_order_is_decided_in_this_method": false}, "notes_on_the_results": {"notes": ["No mode is imaginary at the wavevectors that were calculated. Between them the interpolation dips to 18i cm⁻¹ in a few modes, which is probably its own error. Calculated directly at q = (1/3, −1/6, 1/6), where it gave 13i, the lowest mode is 23 cm⁻¹. At its other dips, calculated directly, the lowest mode is 14 cm⁻¹ at q = (0, 1/8, 1/8).", "The zone's boundary is listed only where a wave doubles the cell. The softest mode there has 56% of its kinetic energy on Ag, 30% on F and 14% on Mn.", "The displacements are unsettled and may be far off, and the sums at 50 to 200 K are less sure than the rest, since they rest on the longest waves, which the interpolation makes too soft.", "A mode at Γ or on the zone's boundary is too soft, beside the calculation's noise, to be sure of its frequency or that it's real.", "The forces are those of its calculated ferromagnetic order at 0 K.", "The dispersion's lines are in the reciprocal axes of the conventional cell, and run from Γ up to the wave that doubles the primitive cell. A point with * is interpolated, which is least sure for the lowest branches, and can make a real mode imaginary. At ζ = 0 the longitudinal modes have their shift for that direction. On a superlattice under 10 Å across, a low mode with * can be off by half or more, as one was in our test of HfVGe. The moments make some equivalent directions unlike. Each line is only one of those, and its indices don't say which. Here the interpolation may well make the lowest modes too soft.", "The remaining notes are on the crystal's structure and ground state.", "The crystal's relaxation began in space group C2/m with 9 atoms in the primitive cell, and didn't keep that symmetry, though it ended within 0.03 Å of some that it had lacked."]}, "run_times": {"this_property": ["r²SCAN+U single point, 166 runs (spin-polarised): from 12 s (9 atoms, 288 k-points) to 3.0 min (72 atoms, 30 k-points) on 16 vCPUs (AMD EPYC), summing to 2.0 h.", "PBEsol+U single point (18 atoms, 50 k-points, spin-polarised): 20 s on 4 vCPUs (AMD EPYC).", "PBEsol+U single point, 2 runs (spin-polarised): 9 s (9 atoms, 336 k-points) and 25 s (18 atoms, 192 k-points) on 16 vCPUs (AMD EPYC).", "PBEsol+U relaxation, 3 runs (18 atoms, spin-polarised): from 18 s (50 k-points, 8 steps) to 38 s (72 k-points, 10 steps) on 16 vCPUs (AMD EPYC), summing to 80 s.", "PBEsol+U single point with band energies, 4 runs (9 atoms, 336 k-points, spin-polarised): from 10 s (bands at 15 k-points) to 20 s (bands at 536 k-points) on 16 vCPUs (AMD EPYC), summing to 64 s.", "PBEsol+U DFPT permittivity and Born charges with their ground state (9 atoms, 216 k-points, further k-points of its own for the field's response, spin-polarised): 66 s on 16 vCPUs (AMD EPYC).", "phonopy, phonon spectrum and thermal properties from given force constants (9 atoms): 5 s on 4 vCPUs (Intel Xeon).", "phonopy, phonon density of states from given force constants (9 atoms): 3 s on 4 vCPUs (Intel Xeon).", "phonopy, phonon dispersion from given force constants (9 atoms): 2 s on 4 vCPUs (Intel Xeon).", "Together these used 34 vCPU-hours."]}}